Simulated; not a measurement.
{"formula": "Ag2TeO4", "space_group": "C2/m", "property": "band gap", "method": {"name": "HSE06, without phonons or spin–orbit coupling, but for the values that name the coupling", "program": "dft", "known_error": "In our tests on 80 compounds of Cu or Ag, HSE06 missed the measured gap by 0.35 eV on average, and was usually too narrow."}, "notes": ["HSE06's band edges were sought on its k-mesh, at points where the ground state's bands lie at or near their edges, and where its own levels pointed to a narrower gap. So a place that symmetry doesn't fix is usually taken from those bands, and is only rough.", "The change that spin–orbit coupling makes to the gap is from HSE06 made self-consistent with it.", "Coordinates of k are in the reciprocal axes of the conventional cell.", "The remaining notes are on the crystal's structure and ground state.", "r²SCAN puts Cu's and Ag's filled d levels too high, so such a compound's gap is typically 0.8 to 1.5 eV too narrow, and can close."], "values": {"band_gap_eV": 0.69, "gap_type": "indirect", "valence_top_at": "near k = (0, 0.15, 0.5)", "conduction_bottom_at": "Γ", "least_direct_gap_eV": 1.58, "least_direct_gap_at": "Γ", "band_gap_with_spin_orbit_eV": 0.68, "least_direct_gap_with_spin_orbit_eV": 1.54}, "structure": {"cell": {"a": 12.601, "b": 3.087, "c": 5.212, "beta": 111.35}, "sites": [["Ag", "4i", 0.301, 0, 0.334], ["Te", "2a", 0, 0, 0], ["O", "4i", 0.1417, 0, 0.9636], ["O", "4i", 0.4508, 0, 0.7323]], "relaxed_in": "r²SCAN", "starting_structure": "a calculated one from the Alexandria database"}, "ground_state": {"method": "r²SCAN", "program": "dft", "energy_above_hull_meV_per_atom": 44, "band_gap_eV": 0.0, "band_gap_with_spin_orbit_eV": 0.0, "magnetic_order": "none"}, "notes_on_the_results": {"notes": ["The structure was relaxed as a metal's, since r²SCAN leaves it no gap.", "The remaining notes are on the crystal's structure and ground state.", "The crystal lies 44 meV per atom above another structure of this formula, one from the Materials Project in space group C2/c."]}, "run_times": {"this_property": ["HSE06 single point with band energies (7 atoms, 200 k-points, bands at 3 k-points): 19 s on 16 vCPUs (AMD EPYC).", "HSE06 single point (7 atoms, 200 k-points): 13 s on 16 vCPUs (AMD EPYC).", "HSE06+SOC single point with band energies (7 atoms, 200 k-points, bands at 1 k-point): 77 s on 16 vCPUs (AMD EPYC).", "Together these used 29 vCPU-minutes."]}}